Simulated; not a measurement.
{"formula": "SrHCl", "space_group": "P4/nmm", "property": "effective masses", "method": {"name": "r²SCAN without spin–orbit coupling or phonons, as the bare bands' conductivity masses, averaged over each edge's carriers at 300 K", "program": "The DFT code and BoltzTraP2 26.3.1", "known_error": "We have no test on bands as narrow as its holes', whose masses depend strongly on the functional, and whose real carriers often hop as small polarons, while in our tests the electrons' masses of 12 semiconductors were 8% off HSE06's."}, "notes": ["A carrier's mass is the harmonic mean over directions.", "The distance to the next band is the least at one k-point, among the states within 0.1 eV of the edge.", "Coordinates of k are in the reciprocal axes of the conventional cell.", "The remaining notes are on the crystal's structure and ground state.", "The gap in r²SCAN is typically 20 to 30% too narrow, by our tests."], "values": {"electron_mass_mₑ": 0.55, "electron_masses_by_direction_mₑ": {"in the ab plane": 0.48, "along c": 0.79}, "electron_density_of_states_mass_mₑ": 0.56, "effective_density_of_conduction_states_at_300_K_per_cm3": 1.1e+19, "conduction_bottom_at": "Z", "distance_to_the_next_conduction_band_eV": 0.82, "hole_mass_mₑ": 8.6, "hole_masses_by_direction_mₑ": {"in the ab plane": 6.8, "along c": 18}, "hole_density_of_states_mass_mₑ": 13, "effective_density_of_valence_states_at_300_K_per_cm3": 1.2e+21, "valence_top_at": "near k = (0.08, 0.08, 0.5)", "distance_to_the_next_valence_band_eV": 0.23}, "structure": {"origin_choice": 2, "cell": {"a": 4.103, "c": 6.979}, "sites": [["Sr", "2c", 0.25, 0.25, 0.202], ["H", "2a", 0.75, 0.25, 0], ["Cl", "2c", 0.25, 0.25, 0.6489]], "relaxed_in": "r²SCAN", "starting_structure": "a measured one from the Crystallography Open Database"}, "ground_state": {"method": "r²SCAN", "program": "dft", "energy_above_hull_meV_per_atom": 0, "magnetic_order": "none"}, "notes_on_the_results": {"notes": ["The valence band comes within 0.02 eV of its top at Z too."]}, "run_times": {"this_property": ["r²SCAN single point with band energies, 7 runs (6 atoms, 72 k-points): from 3 s (bands at 1 k-point) to 10 s (bands at 320 k-points) on 4 vCPUs (AMD EPYC), summing to 41 s.", "BoltzTraP2, band interpolation and Boltzmann transport (6 atoms, 3 bands, 261 irreducible k-points): 10 s on 4 vCPUs (AMD EPYC).", "Together these used 3.4 vCPU-minutes."]}}